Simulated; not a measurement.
{"formula": "BaPtF6", "space_group": "R-3m", "property": "electronic permittivity and Born charges", "method": {"name": "HSE06 perturbation theory, with the ions held, on the structure from r²SCAN", "program": "dft", "known_error": "In our tests of HSE06 on 19 crystals without moments, the electronic permittivity was typically 2% from the measured one, and at worst 35% too low."}, "notes": ["The indices and the reflectance, at normal incidence, hold well below the gap and above the vibrations, and the polarisability is by Clausius and Mossotti's relation. A single permittivity is a mean over directions, and the single index and the reflectance follow from the mean electronic permittivity. The principal indices are listed lowest first, and the birefringence is their spread.", "Tensors have x along a and y in the plane of a and b, and a Born tensor is that of the atom at its site's listed position, with a row for each direction of the field.", "The values leave out spin–orbit coupling.", "The remaining notes are on the crystal's structure and ground state.", "In our tests on compounds of Rh, Ir, Pd, Pt or Au with oxygen or a halogen, the gap in r²SCAN was typically 30 to 50% narrower than HSE06's, which may itself be too wide.", "With spin–orbit coupling a gap in r²SCAN is usually too narrow, so it needn't be nearer the real one than the gap without."], "caution": "Some of these results are doubtful; see the notes after them.", "values": {"electronic_permittivity": 2.58, "refractive_index": 1.61, "principal_refractive_indices": [1.581, 1.581, 1.653], "birefringence": 0.072, "reflectance_below_the_gap": 0.054, "electronic_polarisability_Å3_per_formula_unit": 9.67, "electronic_permittivity_tensor": [[2.5, 0, 0], [0, 2.5, 0], [0, 0, 2.73]], "born_charges_e": [{"site": "Ba", "mean": 2.87, "tensor": [[2.81, 0, 0], [0, 2.81, 0], [0, 0, 2.97]]}, {"site": "Pt", "mean": 3.12, "tensor": [[2.87, 0, 0], [0, 2.87, 0], [0, 0, 3.62]]}, {"site": "F", "mean": -1.0, "tensor": [[-1.2, 0.45, -0.48], [0.45, -0.69, 0.28], [-0.5, 0.29, -1.1]]}]}, "structure": {"cell": {"a": 7.488, "c": 7.263}, "sites": [["Ba", "3a", 0, 0, 0], ["Pt", "3b", 0, 0, 0.5], ["F", "18h", 0.117, 0.883, 0.6671]], "relaxed_in": "r²SCAN", "starting_structure": "a calculated one from the Open Quantum Materials Database"}, "ground_state": {"method": "r²SCAN", "program": "dft", "energy_above_hull_meV_per_atom": 5, "magnetic_order": "none"}, "notes_on_the_results": {"notes": ["The structure's stability wasn't tested in HSE06. In r²SCAN a vibration at Γ is imaginary, at 52i cm⁻¹.", "The remaining notes are on the crystal's structure and ground state.", "The crystal lies 5 meV per atom above another structure of this formula, one from OQMD in space group R-3."]}, "run_times": {"this_property": ["HSE06 single point (8 atoms, 3×3×3 k-mesh): 8 s on 16 vCPUs (AMD EPYC).", "HSE06 DFPT permittivity and Born charges with their ground state (8 atoms, 3×3×3 k-mesh, further k-points of its own for the field's response): 19 s on 16 vCPUs (AMD EPYC).", "Together these used 7.2 vCPU-minutes."]}}